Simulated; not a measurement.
{"formula": "NaGaO2", "space_group": "R-3m", "property": "electric field gradients and quadrupole couplings", "method": {"name": "r²SCAN", "program": "dft", "known_error": "In our tests on 74 crystals, 83 quadrupole couplings of various elements lay typically 10% from the measured ones, and within 25% four times in five, though small ones can be far off."}, "notes": ["The gradients are for atoms at rest. Vzz is the tensor's principal value of largest size. A coupling is the size of eQVzz/h, for the isotope's tabulated quadrupole moment Q (Stone, IAEA, INDC(NDS)-0833, 2021).", "The remaining notes are on the crystal's structure and ground state.", "The gap in r²SCAN is typically 20 to 30% too narrow, by our tests."], "structure": {"cell": {"a": 2.977, "c": 15.946}, "sites": [["Na", "3a", 0, 0, 0], ["Ga", "3b", 0, 0, 0.5], ["O", "6c", 0, 0, 0.2328]], "relaxed_in": "r²SCAN", "starting_structure": "a calculated one from the Materials Cloud three-dimensional crystals database, as copied in the data set Massive Atomic Diversity"}, "values": {"sites": {"Na": {"Vzz_1e21_V_per_m2": -1.27, "asymmetry": 0.0, "isotope": "23Na", "quadrupole_coupling_size_MHz": 3.2, "highest_NQR_line_MHz": 1.6}, "Ga": {"Vzz_1e21_V_per_m2": 2.28, "asymmetry": 0.0, "Vzz_axis": "along c", "isotope": "69Ga", "quadrupole_coupling_size_MHz": 9.43, "highest_NQR_line_MHz": 4.72}, "O": {"Vzz_1e21_V_per_m2": -2.62, "asymmetry": 0.0, "isotope": "17O", "quadrupole_coupling_size_MHz": 1.62, "highest_NQR_line_MHz": 0.487}}}, "measured": ["Measured on NaGaO2 (Pna21): field gradient asymmetry 0.4 (for Ga, by solid-state NMR, on a powder).", "Measured on NaGaO2 (Pna21): quadrupole coupling 5.84 MHz (for Ga, for ⁶⁹Ga, by solid-state NMR, on a powder)."], "ground_state": {"method": "r²SCAN", "program": "dft", "energy_above_hull_meV_per_atom": 16, "magnetic_order": "none"}, "notes_on_the_results": {"notes": ["By Löwdin's projections, Ga's p orbital along the axis of Vzz holds 0.47 electrons, and the two across it 0.44 each on average. These counts move charge from anions to cations, so they compare only between sites with like neighbours, and to about 0.03 electron. In our tests an imbalance of under 0.2 electron followed the gradient poorly.", "The remaining notes are on the crystal's structure and ground state.", "The crystal lies 16 meV per atom above another structure of this formula, a measured one (COD 1535667) in space group Pna2_1."]}, "run_times": {"this_property": ["r²SCAN single point with electric field gradients (4 atoms, 1,323 k-points): 4 s on 4 vCPUs (AMD EPYC).", "r²SCAN single point (4 atoms, 1,323 k-points): 4 s on 4 vCPUs (AMD EPYC).", "Together these used 32 vCPU-seconds."]}}